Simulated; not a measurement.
{"formula": "BaSrZnGa", "space_group": "F-43m", "property": "plasma frequency and Fermi velocity", "method": {"name": "r²SCAN", "program": "The DFT code and BoltzTraP2 26.3.1", "known_error": "In our tests on 28 metals, its plasma frequencies missed the measured ones by 13% in the median and were mostly too high, most of all in the magnets Fe and FeSn, at 1.7 and 2.6 times the measured."}, "notes": ["BoltzTraP2 interpolated the bands from 72 irreducible k-points. The sums over the Fermi surface are at 300 K, without spin–orbit coupling. The plasma frequency is Drude's, unscreened. All electrons are taken to have one mean free path λ, which isn't calculated. Correlations that make electrons heavier are left out."], "structure": {"cell": {"a": 7.968}, "sites": [["Ba", "4a", 0, 0, 0], ["Sr", "4b", 0.5, 0.5, 0.5], ["Zn", "4c", 0.25, 0.25, 0.25], ["Ga", "4d", 0.75, 0.75, 0.75]], "relaxed_in": "r²SCAN", "starting_structure": "a calculated one from the Alexandria database"}, "values": {"plasma_frequency_eV": 4.34, "rms_fermi_velocity_1e5_m_per_s": 5.01, "resistivity_times_mean_free_path_1e-16_ohm_m2": 15.5}, "ground_state": {"method": "r²SCAN", "program": "dft", "energy_above_hull_meV_per_atom": 78, "magnetic_order": "none"}, "notes_on_the_results": {"notes": ["On their own k-mesh, these sums have 0.91 states per eV and atom at the Fermi level."]}, "run_times": {"this_property": ["r²SCAN single point with band energies, 3 runs (4 atoms, 7×7×7 k-mesh): from 8 s (bands at 29 k-points) to 42 s (bands at 320 k-points) on 4 vCPUs (Intel Xeon), summing to 65 s.", "BoltzTraP2, band interpolation and Boltzmann transport, 2 runs (4 atoms, 3 bands): 6 s (29 irreducible k-points) and 8 s (72 irreducible k-points) on 4 vCPUs (AMD EPYC).", "Together these used 5.3 vCPU-minutes."]}}